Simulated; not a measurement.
{"formula": "Ag5Cr2F12", "space_group": "C2/m", "property": "electric field gradients and quadrupole couplings", "method": {"name": "r²SCAN+U (U = 1 eV on Cr)", "program": "dft", "known_error": "In our tests on 74 crystals, none a known magnet or with a U, 83 quadrupole couplings lay typically 10% from the measured ones, but small ones can be far off, and in four salts with nearly degenerate d orbitals Fe's Mössbauer splittings were mostly 1.6 to 3 times too large."}, "notes": ["The gradients are for atoms at rest. Vzz is the tensor's principal value of largest size. A coupling is the size of eQVzz/h, for the isotope's tabulated quadrupole moment Q (Stone, IAEA, INDC(NDS)-0833, 2021). A site's number counts its element's sites in the structure's order.", "The gradients are those of the magnetic state, whose order, uneven filling of the orbitals or slight distortion can give a site a gradient or an asymmetry that the structure's symmetry forbids. Where it makes a site's atoms differ, the largest is given. An NQR line leaves out the hyperfine field of that order, which would split it.", "The remaining notes are on the crystal's structure and ground state.", "r²SCAN+U can choose the wrong magnetic order, or give one to a crystal that really has none."], "caution": "Some of these results are doubtful; see the notes after them.", "values": {"sites": {"Ag1": {"Vzz_1e21_V_per_m2": -9.87, "asymmetry": 0.49}, "Ag2": {"Vzz_1e21_V_per_m2": 4.7, "asymmetry": 0.16}, "Ag3": {"Vzz_1e21_V_per_m2": 5.11, "asymmetry": 0.72}, "Cr": {"Vzz_1e21_V_per_m2": -7.07, "asymmetry": 0.38, "Vzz_axis": "towards a neighbouring F", "isotope": "53Cr", "quadrupole_coupling_size_MHz": 25.6, "highest_NQR_line_MHz": 13.1}, "F1": {"Vzz_1e21_V_per_m2": -9.43, "asymmetry": 0.57}, "F2": {"Vzz_1e21_V_per_m2": -7.11, "asymmetry": 0.81}, "F3": {"Vzz_1e21_V_per_m2": 9.95, "asymmetry": 0.21}, "F4": {"Vzz_1e21_V_per_m2": 8.41, "asymmetry": 0.18}}}, "structure": {"cell": {"a": 12.905, "b": 6.003, "c": 7.413, "beta": 108.7}, "sites": [["Ag", "2a", 0, 0, 0], ["Ag", "4i", 0.3014, 0, 0.6885], ["Ag", "4i", 0.2879, 0, 0.1035], ["Cr", "4h", 0, 0.2507, 0.5], ["F", "4i", -0.005, 0, 0.3326], ["F", "4i", 0.5047, 0, 0.6722], ["F", "8j", 0.131, 0.2361, 0.0569], ["F", "8j", 0.153, 0.2606, 0.5739]], "relaxed_in": "r²SCAN+U (U = 1 eV on Cr)", "starting_structure": "a calculated one from the Alexandria database"}, "ground_state": {"method": "r²SCAN+U", "program": "dft", "energy_above_hull_meV_per_atom": 51, "magnetic_order": "antiferromagnetic"}, "notes_on_the_results": {"notes": ["By Löwdin's projections, Cr's d orbitals hold 4.07 electrons, and dxy + dx²−y² − (dxz + dyz)/2 − dz² is −0.12, with z along the axis of Vzz. These counts move charge from anions to cations, so they compare only between sites with like neighbours, and to about 0.03 electron. A positive imbalance makes Vzz more positive, but uneven p orbitals, which aren't counted, often outweigh it.", "Where the asymmetry is near 1, Vzz's sign and axis say little.", "The remaining notes are on the crystal's structure and ground state.", "The crystal has moments on Ag, which has no U, and in our tests on such compounds the gap in r²SCAN+U was typically a third of HSE06's."]}, "run_times": {"this_property": ["r²SCAN+U single point with electric field gradients (38 atoms, 90 k-points, spin-polarised): 2.9 min on 16 vCPUs (AMD EPYC).", "r²SCAN+U single point (38 atoms, 90 k-points, spin-polarised): 3.5 min on 16 vCPUs (AMD EPYC).", "Together these used 1.7 vCPU-hours."]}}